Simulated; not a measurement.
{"formula": "La3Rh7Zn2", "space_group": "R-3m", "property": "electric field gradients and quadrupole couplings", "method": {"name": "r²SCAN", "program": "dft", "known_error": "In our tests on 74 crystals, 83 quadrupole couplings of various elements lay typically 10% from the measured ones, and within 25% four times in five, though small ones can be far off."}, "notes": ["The gradients are for atoms at rest. Vzz is the tensor's principal value of largest size. A coupling is the size of eQVzz/h, for the isotope's tabulated quadrupole moment Q (Stone, IAEA, INDC(NDS)-0833, 2021). A site's number counts its element's sites in the structure's order."], "caution": "Some of these results are doubtful; see the notes after them.", "structure": {"cell": {"a": 5.452, "c": 25.063}, "sites": [["La", "3a", 0, 0, 0], ["La", "6c", 0, 0, 0.1392], ["Rh", "3b", 0, 0, 0.5], ["Rh", "18h", 0.1656, 0.8344, 0.2521], ["Zn", "6c", 0, 0, 0.3343]], "relaxed_in": "r²SCAN", "starting_structure": "a calculated one from the Alexandria database"}, "values": {"sites": {"La1": {"Vzz_1e21_V_per_m2": 13.3, "asymmetry": 0.0, "Vzz_axis": "along c (towards a neighbouring La)", "isotope": "139La", "quadrupole_coupling_size_MHz": 66.2, "highest_NQR_line_MHz": 14.2}, "La2": {"Vzz_1e21_V_per_m2": 0.34, "asymmetry": 0.0, "Vzz_axis": "along c", "isotope": "139La", "quadrupole_coupling_size_MHz": 1.71, "highest_NQR_line_MHz": 0.366}, "Rh1": {"Vzz_1e21_V_per_m2": -5.74, "asymmetry": 0.0}, "Rh2": {"Vzz_1e21_V_per_m2": -9.59, "asymmetry": 0.35}, "Zn": {"Vzz_1e21_V_per_m2": -7.71, "asymmetry": 0.0, "isotope": "67Zn", "quadrupole_coupling_size_MHz": 22.7, "highest_NQR_line_MHz": 6.82}}}, "ground_state": {"method": "r²SCAN", "program": "dft", "energy_above_hull_meV_per_atom": 0, "magnetic_order": "none"}, "notes_on_the_results": {"notes": ["At La2, a coarser mesh of k-points changes the gradient by 10%.", "At Rh1, Rh2 and Zn, a coarser mesh of k-points may change the gradient by up to a quarter, or by 0.04 × 10²¹ V/m² where it is small."]}, "run_times": {"this_property": ["r²SCAN single point with electric field gradients (12 atoms, 864 k-points): 15 s on 16 vCPUs (AMD EPYC).", "r²SCAN single point with electric field gradients (12 atoms, 500 k-points): 32 s on 4 vCPUs (AMD EPYC).", "Together these used 6.1 vCPU-minutes."]}}